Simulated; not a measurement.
{"formula": "GaAs", "space_group": "F-43m", "property": "sound speeds, the Debye temperature, and rough estimates of the thermal conductivity", "method": {"name": "Christoffel's equation for sound, starting from the crystal as relaxed in BEEF-vdW", "program": "VASP 6.6.1", "run_in": "BEEF-vdW", "by_quantity": ["Debye temperature, longitudinal speed of sound, transverse speed of sound: BEEF-vdW, from the elastic constants"], "in_general": "The elastic constants, from strained cells in the ground state's own method, give the speeds and the Debye temperature. Cahill's model gives the conductivity of a glass, and Slack's formula a rough one for the crystal, with no scattering calculated and the anharmonicity guessed from Poisson's ratio. In our test on 51 measured crystals, with r²SCAN's elastic constants, Slack's was typically off by a factor of 2.6, either way. The ground state's own program gives the stresses. Our own scripts fit the elastic constants to them, and apply the published formulas."}, "values": {"longitudinal_sound_speed_of_a_polycrystal_in_km/s": 4.67, "shear_sound_speed_of_a_polycrystal_in_km/s": 2.81, "Debye_mean_of_the_sound_speeds_in_km/s": 3.09, "highest_sound_speed_in_any_direction_in_km/s": 4.96, "lowest_sound_speed_in_any_direction_in_km/s": 2.37, "acoustic_impedance_of_a_polycrystal_in_MRayl": 23.2, "Debye_temperature_from_the_elastic_constants_in_K": 318, "least_lattice_thermal_conductivity_at_300_K_by_Cahill's_model_in_W/(m_K)": 0.64, "lattice_thermal_conductivity_at_300_K_by_Slack's_formula_in_W/(m_K)": null}, "structure": {"cell": {"a": 5.787}, "sites": [["Ga", "4a", 0, 0, 0], ["As", "4c", 0.25, 0.25, 0.25]], "relaxed_in": "BEEF-vdW", "starting_structure": "a measured one from the Crystallography Open Database"}, "notes_on_the_results": {"notes": ["Sound, from the elastic constants by VASP's BEEF-vdW: in a polycrystal 4.67 km/s lengthwise and 2.81 in shear, from a bulk modulus of 56.0 GPa, a shear modulus of 39.2 GPa and a density of 4.96 g/cm³. Its acoustic impedance is 23.2 MRayl.", "The three waves' speeds in km/s are 4.33, 3.15 and 3.15 along a. Over all directions they range from 2.37 to 4.96.", "Debye temperature: 318 K, from a mean speed of 3.09 km/s, which is over the single crystal's directions and weights the slowest waves most.", "Cahill's model gives 0.64 W/(m K) at 300 K for the conductivity that its lattice would have as a glass, which is roughly the least that it could have.", "In BEEF-vdW it is a metal, whose electrons carry and scatter heat, so Slack's estimate is left out."]}, "run_times": {"this_calculation": ["The learned potential PET-OMat, finite-difference Hessian to precondition DFT's relaxation, 2 runs (2 atoms): 10 s each on 4 vCPUs (AMD EPYC).", "VASP, BEEF-vdW relaxation in a fixed cell for the elastic constants, 2 runs (2 atoms, 20×20×20 k-mesh, 2 steps): 4.3 to 6.2 min each on 16 vCPUs (AMD EPYC).", "Together these used 2.8 vCPU-hours."]}}